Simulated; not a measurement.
{"formula": "BiRuSe", "space_group": "P2_1/c", "property": "point defect", "of": {"defect": "F on Se's site"}, "method": {"name": "HSE06 supercell at one k-point, with the atoms held where r²SCAN left them after a search in PBEsol, and corrected for its size", "program": "VASP 6.6.1, with our DFT code for the band gap and the permittivities, and pydefect 0.10.1 for the correction"}, "notes": ["Charges from +1 to −1 were calculated, in a supercell of 48 atoms whose images lie 9.7 Å apart. There, at one mean-value k-point, away from Γ, VASP relaxed eleven defect structures with PBEsol, and then, with r²SCAN, the best at each charge that the defect held. A relaxation stops, often at its first step in the second functional, once it is predicted to gain under 4 meV more in the first or 8 meV in the second, and that gain is counted. One that runs out of steps may have up to 50 meV left. The size correction (after Kumagai and Oba) uses a static permittivity of 35 to 39 by axis.", "Only the nearest neighbours are listed, so longer bonds may be left out.", "The remaining notes are on the crystal's structure and ground state.", "Without spin–orbit coupling, the gap in r²SCAN of a compound of Pb, Bi or Po can be far wider than the real one, as it is in PbTe and Bi₂Te₃."], "structure": {"cell": {"a": 6.55, "b": 6.444, "c": 6.568, "beta": 113.34}, "sites": [["Bi", "4e", 0.145, 0.1375, 0.3749], ["Ru", "4e", 0.2966, 0.5123, 0.3024], ["Se", "4e", 0.3524, 0.6356, 0.6761]], "relaxed_in": "r²SCAN", "starting_structure": "a calculated one, made by putting other elements into a structure from the Materials Project or the Crystallography Open Database and relaxing it with the learned potential PET-OMat"}, "values": {"host_band_gap_eV": 0.94, "stable_charges": [1, -1], "transition_levels": [{"charges": "+1/-1", "above_valence_band_eV": 0.53, "below_conduction_band_eV": 0.41}]}, "ground_state": {"method": "r²SCAN", "program": "our DFT code", "energy_above_hull_meV_per_atom": 0, "magnetic_order": "none"}, "notes_on_the_results": {"notes": ["VASP then ran HSE06 on three of the defect's structures and on the perfect cell, with the atoms held. Those are the states that were stable in r²SCAN or might become so, and the hybrid hasn't tested any other charge. The valence-band top is the perfect cell's highest level, moved by r²SCAN's step from its k-point to the true top, and the gap of 0.9 eV is HSE06's by our DFT code. These values leave out spin–orbit coupling, which narrows the ground state's gap by 0.05 eV.", "As the Fermi level rises through the gap, the defect's charge goes from +1 to −1. (+1/−1) lies 0.53 eV above the valence-band top and 0.41 eV below the conduction-band bottom. It takes more than one electron at once (negative U), and there the charge 0 lies 0.20 eV higher.", "Counting from the valence-band top, the study from r²SCAN's energies, in the same gap, has (+1/−1) at 0.68 eV.", "At a charge of +1, it has 2 Ru at 2.18 to 2.23 Å and 1 Bi at 2.98 Å, where Se had 3 Ru at 2.44 to 2.49 Å and 1 Bi at 2.84 Å (of which 1 Ru is now 2.92 Å away), and lies 0.3 Å off the site. At a charge of −1, it has 1 Bi at 2.32 Å and 2 Ru at 2.67 to 2.81 Å, where Se had 3 Ru at 2.44 to 2.49 Å and 1 Bi at 2.84 Å (of which 1 Ru is now 2.88 Å away), and lies 0.4 Å off the site."], "on_the_method": {"known_error": "Twenty donors' levels were 0.13 eV from measured ones on average, but the eight deeper than 0.1 eV were 0.3 off and the worst 1.2."}}, "run_times": {"this_property": ["Our DFT code, r²SCAN single point (12 atoms, 40 k-points): 11 s on 4 vCPUs (AMD EPYC).", "Our DFT code, HSE06 single point with band energies (12 atoms, 64 k-points, bands at 6 k-points): 3.3 min on 16 vCPUs (AMD EPYC).", "Our DFT code, HSE06 single point (12 atoms, 64 k-points): 2.4 min on 16 vCPUs (AMD EPYC).", "Our DFT code, r²SCAN single point with band energies (12 atoms, 80 k-points, bands at 4 k-points): 16 s on 4 vCPUs (AMD EPYC).", "Our DFT code, r²SCAN DFPT Γ-point phonons, permittivity and Born charges with their ground state (12 atoms, 150 k-points, further k-points of its own for the field's response): 4.4 min on 16 vCPUs (AMD EPYC).", "pydefect, finite-size charge corrections, 12 runs: 2 to 3 s each on 4 vCPUs (AMD EPYC), summing to 25 s.", "Its runs, timed or not, include those on the perfect crystal, and the semilocal search for the defect's structures."]}}